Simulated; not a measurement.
{"formula": "Mg2Au3Ga2", "space_group": "C2/m", "property": "electric field gradients and quadrupole couplings", "method": {"name": "r²SCAN", "program": "dft", "known_error": "These runs use's own PAW data, which differ from the ground state's."}, "notes": ["The gradients are for atoms at rest. Vzz is the tensor's principal value of largest size. A coupling is the size of eQVzz/h, for the isotope's tabulated quadrupole moment Q (Stone, IAEA, INDC(NDS)-0833, 2021). A site's number counts its element's sites in the structure's order.", "Spin–orbit coupling is left out, which can move the gradients at and beside Au. In our tests it moved some heavy elements' by next to nothing, and Bi's in Bi₂Se₃ by over half."], "caution": "Some of these results are doubtful; see the notes after them.", "structure": {"cell": {"a": 8.081, "b": 4.323, "c": 8.355, "beta": 116.49}, "sites": [["Mg", "4i", 0.1026, 0, 0.383], ["Au", "2a", 0, 0, 0], ["Au", "4i", 0.2837, 0, 0.7461], ["Ga", "4i", 0.3616, 0, 0.1626]], "relaxed_in": "r²SCAN", "starting_structure": "a calculated one from the Alexandria database"}, "values": {"sites": {"Mg": {"Vzz_1e21_V_per_m2": -0.67, "asymmetry": 0.07, "isotope": "25Mg", "quadrupole_coupling_size_MHz": 3.21, "highest_NQR_line_MHz": 0.962}, "Au1": {"Vzz_1e21_V_per_m2": 16.7, "asymmetry": 0.63, "Vzz_axis": "at 71° to its shortest bond (to Ga)", "isotope": "197Au", "quadrupole_coupling_size_MHz": 221, "highest_NQR_line_MHz": 117}, "Au2": {"Vzz_1e21_V_per_m2": -11.0, "asymmetry": 0.53, "Vzz_axis": "along its bonds to Ga and Mg", "isotope": "197Au", "quadrupole_coupling_size_MHz": 145, "highest_NQR_line_MHz": 76.0}, "Ga": {"Vzz_1e21_V_per_m2": -8.93, "asymmetry": 1.0, "isotope": "69Ga", "quadrupole_coupling_size_MHz": 36.9, "highest_NQR_line_MHz": 21.3}}}, "ground_state": {"method": "r²SCAN", "program": "dft", "energy_above_hull_meV_per_atom": 90, "magnetic_order": "none"}, "notes_on_the_results": {"notes": ["By Löwdin's projections in the DFT code, Au1's d orbitals hold 9.67 electrons, and dxy + dx²−y² − (dxz + dyz)/2 − dz² is −0.04, with z along the axis of Vzz; Au2's d orbitals hold 9.70 electrons, and dxy + dx²−y² − (dxz + dyz)/2 − dz² is +0.04, with z along the axis of Vzz. These counts move charge from anions to cations, so they compare only between sites with like neighbours, and to about 0.03 electron. A positive imbalance makes Vzz more positive, but uneven p orbitals, which aren't counted, often outweigh it.", "The gradient at Au1 and Au2 is less sure than the known error says. Those of linear gold(I) were 11 to 38% too small, and those of square-planar gold(III) up to 1.9 mm/s off, most of all where the measured one is near zero.", "At Mg and Ga, a coarser mesh of k-points may change the gradient by up to a quarter, or by 0.04 × 10²¹ V/m² where it is small.", "Where the asymmetry is near 1, Vzz's sign and axis say little."]}, "run_times": {"this_property": ["r²SCAN single point with electric field gradients (7 atoms, 3,200 k-points): 29 s on 16 vCPUs (Intel Xeon).", "r²SCAN single point with electric field gradients on a coarser k-mesh as a check (7 atoms, 1,536 k-points): 41 s on 4 vCPUs (Intel Xeon).", "r²SCAN single point (7 atoms, 720 k-points): 12 s on 16 vCPUs (AMD EPYC).", "Together these used 14 vCPU-minutes."]}}